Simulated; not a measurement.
{"formula": "RhAl8", "space_group": "I4/mmm", "property": "orbital make-up of the electronic states", "method": {"name": "r²SCAN, with Löwdin's projections of the states", "program": "our DFT code", "known_error": "In our tests on 61 crystals, our DFT code and VASP agreed within 0.05 eV on a centre and 1 point on a share nine times in ten, but another choice of orbitals often changes a share by 10 to 60% of itself, and typically moves a centre by 0.1 eV, or by 0.3 for an early metal's d and 0.7 for a metal's p."}, "notes": ["Our DFT code projects the states on free atoms' orbitals, made orthogonal by Löwdin's method, and our own script averages over energy, so counts and shares are approximate.", "A shell's centre is the mean energy of the middle 80% of its filled states, over all its element's atoms, and its marks are the means around their 10% and 90% points. Its count includes its share of the bonds, so a formally empty shell has one too.", "Energies are from the Fermi level, and states are counted down to −12 eV, or −17 for Al 3p. A shell may have gaps between its marks, so its centre is a mean and needn't be a level. Weight in a distant band can pull a mark far out, and the centre too.", "Densities of states are of both spins, and are converged to about 5%, except beside narrow peaks and in dips. Those at the Fermi level are averaged over about 0.1 eV, so beside a steep edge they take in its tail.", "The rest of the states lies in shells that aren't named, such as most elements' outer s, or in no orbital, as between the atoms. Most metals' empty p shells aren't projected on, so their neighbours' counts and shares take in part of that weight."], "values": {"filled_shells": {"Rh 4d": {"electrons_per_atom": 8.4, "centre_eV": -3.23, "lower_mark_eV": -5.3, "upper_mark_eV": -1.4}, "Al 3p": {"electrons_per_atom": 2.1, "centre_eV": -4.54, "lower_mark_eV": -9.0, "upper_mark_eV": -0.9}}, "states_at_the_fermi_level_per_eV_per_atom": 0.5, "mean_states_per_eV_per_atom_in_ranges_from_the_fermi_level": {"−1.5 to 0 eV": 0.37, "−0.3 to 0 eV": 0.44, "0 to 0.3 eV": 0.46, "0 to 1.5 eV": 0.34}, "shares_at_the_fermi_level_percent": {"Al 3p": 55, "Rh 4d": 14, "the rest": 31}, "states_at_the_fermi_level_per_eV_per_atom_of_its_element": {"Rh 4d": 0.62, "Al 3p": 0.31}}, "structure": {"cell": {"a": 8.376, "c": 3.919}, "sites": [["Rh", "2a", 0, 0, 0], ["Al", "8h", 0.3393, 0.3393, 0], ["Al", "8i", 0.3263, 0, 0]], "relaxed_in": "r²SCAN", "starting_structure": "a calculated one from the Alexandria database"}, "ground_state": {"method": "r²SCAN", "program": "our DFT code", "energy_above_hull_meV_per_atom": 89, "magnetic_order": "none"}, "notes_on_the_results": {"notes": ["Within 1.5 eV of the Fermi level the density of states, per eV and atom and averaged over about 0.1 eV, is highest (0.50) at the Fermi level. Within 1.5 eV of the Fermi level it is lowest (0.27) at +1.05 eV."]}, "run_times": {"this_property": ["Our DFT code, r²SCAN single point with density of states (9 atoms, 10×10×10 k-mesh, 19×19×19 k-mesh for the density of states): 21 s on 16 vCPUs (Intel Xeon)."]}}